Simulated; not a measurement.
{"formula": "Sc2MnFeGe2C", "space_group": "Cm", "property": "electric field gradients and quadrupole couplings", "method": {"name": "r²SCAN", "program": "dft", "known_error": "In our tests on 74 crystals, none a known magnet or with a U, 83 quadrupole couplings lay typically 10% from the measured ones, but small ones can be far off, and in four salts with nearly degenerate d orbitals Fe's Mössbauer splittings were mostly 1.6 to 3 times too large."}, "notes": ["The gradients are for atoms at rest. Vzz is the tensor's principal value of largest size. A coupling is the size of eQVzz/h, for the isotope's tabulated quadrupole moment Q (Stone, IAEA, INDC(NDS)-0833, 2021). A site's number counts its element's sites in the structure's order.", "The gradients are those of the magnetic state, whose order, uneven filling of the orbitals or slight distortion can give a site a gradient or an asymmetry that the structure's symmetry forbids. Where it makes a site's atoms differ, the largest is given. An NQR line leaves out the hyperfine field of that order, which would split it.", "The remaining notes are on the crystal's structure and ground state.", "r²SCAN puts the magnetic metals Cr, Fe and Co too low in energy beside many of their compounds, so one that has been made can seem unstable, most of all where that element is among its competing phases.", "r²SCAN can give a metal moments that are too large, or that the real one lacks, and can choose the wrong order."], "caution": "Some of these results are doubtful; see the notes after them.", "structure": {"cell": {"a": 10.537, "b": 3.595, "c": 6.738, "beta": 125.16}, "sites": [["Sc", "2a", 0, 0, 0], ["Sc", "2a", 0.1215, 0, 0.5491], ["Mn", "2a", 0.3608, 0, 0.1975], ["Fe", "2a", 0.7589, 0, 0.3527], ["Ge", "2a", 0.4142, 0, 0.6114], ["Ge", "2a", 0.7043, 0, 0.9345], ["C", "2a", 0.5604, 0, 0.2748]], "relaxed_in": "r²SCAN", "starting_structure": "a calculated one from the Open Quantum Materials Database"}, "values": {"sites": {"Sc1": {"Vzz_1e21_V_per_m2": 1.61, "asymmetry": 0.81, "Vzz_axis": "at 85° to its shortest bond (to C)", "isotope": "45Sc", "quadrupole_coupling_size_MHz": 8.57, "highest_NQR_line_MHz": 1.71}, "Sc2": {"Vzz_1e21_V_per_m2": 1.87, "asymmetry": 0.78, "Vzz_axis": "along a", "isotope": "45Sc", "quadrupole_coupling_size_MHz": 9.95, "highest_NQR_line_MHz": 1.99}, "Mn": {"Vzz_1e21_V_per_m2": -5.23, "asymmetry": 0.28, "isotope": "55Mn", "quadrupole_coupling_size_MHz": 41.8, "highest_NQR_line_MHz": 12.3}, "Fe": {"Vzz_1e21_V_per_m2": -5.99, "asymmetry": 0.25}, "Ge1": {"Vzz_1e21_V_per_m2": 7.44, "asymmetry": 0.35, "isotope": "73Ge", "quadrupole_coupling_size_MHz": 35.2, "highest_NQR_line_MHz": 5.81}, "Ge2": {"Vzz_1e21_V_per_m2": 7.1, "asymmetry": 0.24, "isotope": "73Ge", "quadrupole_coupling_size_MHz": 33.6, "highest_NQR_line_MHz": 5.58}, "C": {"Vzz_1e21_V_per_m2": -2.15, "asymmetry": 0.4}}}, "ground_state": {"method": "r²SCAN", "program": "dft", "energy_above_hull_meV_per_atom": 25, "magnetic_order": "antiferromagnetic"}, "notes_on_the_results": {"notes": ["At Mn, Fe, Ge1, Ge2 and C, a coarser mesh of k-points may change the gradient by up to a quarter, or by 0.04 × 10²¹ V/m² where it is small.", "Where the asymmetry is near 1, Vzz's sign and axis say little."]}, "run_times": {"this_property": ["r²SCAN single point with electric field gradients, 2 runs (14 atoms, spin-polarised): 2.1 min (420 k-points) and 3.4 min (864 k-points) on 16 vCPUs (AMD EPYC)."]}}